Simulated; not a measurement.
{"formula": "BaMn3O6", "space_group": "C2/m", "property": "surface energy and work function", "of": {"face": "(1 1 0)", "termination": "BaO, with 2 O at 0.62 Å beneath it as cut"}, "method": {"name": "r²SCAN on a slab", "program": "dft", "known_error": "In our r²SCAN tests on four faces of Fe and Ni, work functions were 0.25 to 1.0 eV too low, and Fe's mean surface energy matched measurement; other magnets' are untested."}, "notes": ["The slab was started in the crystal's magnetic order, and no other was tried at the face.", "The surface stress is rough: in our test on one face of a metal, it went from 0.8 to 1.9 N/m with the mesh and the thickness.", "The moments are sizes, for each element's outermost atoms, however deep those lie. Each is within a sphere whose radius is about 0.4 of its atom's shortest bond, so a change in that bond at the face changes the value by that alone.", "The cut breaks 17.0 Ba–O (2.74 to 2.91 Å) and 10.2 Mn–O (1.99 to 2.04 Å) bonds per nm², for the two new faces together.", "The slab's atoms weren't shaken in DFT, so any distortion that orders the orbitals at the face may have been missed. In our tests with a U on six faces whose ions have a choice of orbitals, shaking lowered two surface energies, by 12 and 23%.", "The slab is bare and stoichiometric. A learned potential (PET-OMat) chose its cut and starting positions, from which r²SCAN relaxed it. A reconstruction may have been missed, and no other thickness was tried.", "The remaining notes are on the crystal's structure and ground state.", "Without a U, r²SCAN can turn an insulating oxide or halide with moments into a metal.", "r²SCAN can give a metal moments that are too large, or that the real one lacks, and can choose the wrong order."], "caution": "Some of these results are doubtful; see the notes after them.", "values": {"surface_energy_J_per_m2": 0.76, "work_function_eV": 3.65, "tensile_surface_stress_averaged_over_directions_N_per_m": 1.9, "outer_atoms_move_out_from_slab_middle_A": {"Ba": -0.11, "O": -0.21}, "moment_within_spheres_of_topmost_atoms_μB": {"Mn": 3.14}, "their_moment_within_spheres_in_the_crystal_μB": {"Mn": 2.97}}, "structure": {"cell": {"a": 20.632, "b": 3.985, "c": 5.638, "beta": 97.65}, "sites": [["Ba", "4i", 0.4311, 0, 0.2168], ["Mn", "4i", 0.0636, 0, 0.2807], ["Mn", "4i", 0.2068, 0, 0.3501], ["Mn", "4i", 0.2066, 0, 0.8487], ["O", "2a", 0, 0, 0], ["O", "2c", 0, 0, 0.5], ["O", "4i", 0.1445, 0, 0.5623], ["O", "4i", 0.1457, 0, 0.0715], ["O", "4i", 0.2725, 0, 0.6334], ["O", "4i", 0.2747, 0, 0.1372], ["O", "4i", 0.4349, 0, 0.7197]], "relaxed_in": "r²SCAN", "starting_structure": "a calculated one from the Materials Project", "slab": {"atoms": 60, "thickness_A": 11.7, "surface_cell": {"a": 5.64, "b": 10.51, "gamma": 97.5}}}, "ground_state": {"method": "r²SCAN", "program": "dft", "energy_above_hull_meV_per_atom": 49, "magnetic_order": "ferrimagnetic", "kind_of_order_is_decided_in_this_method": false}, "notes_on_the_results": {"notes": ["In r²SCAN+U (U = 1.7 eV on Mn) the crystal is a metal. Here it's relaxed and cut without the U, which our slabs keep only for closed shells, or for magnets with a clear gap. The slab's d or f electrons may still have settled in other orbitals than the crystal's, which isn't checked directly.", "The remaining notes are on the crystal's structure and ground state.", "The magnetic order is undecided, since the lowest states are too close to rank with confidence."]}, "run_times": {"this_property": ["The learned potential PET-OMat, first guess at the structure, which DFT may not use (20 atoms): 9 s on 4 vCPUs (Intel Xeon).", "The learned potential PET-OMat, screening and relaxations of candidate slabs, 4 runs: from 90 s (at most 96 atoms, 1 face) to 3.7 min (at most 96 atoms, 13 faces) on 16 vCPUs, summing to 8.8 min.", "r²SCAN relaxation in a fixed cell, 3 runs (spin-polarised, cell with vacuum): from 2.1 min (60 atoms, 28 k-points, 8 steps) to 9.3 min (40 atoms, 35 k-points, 9 steps) on 16 vCPUs, summing to 14 min.", "r²SCAN single point, 6 runs (spin-polarised): from 94 s (40 atoms, 70 k-points, cell with vacuum) to 8.1 min (120 atoms, 30 k-points, cell with vacuum) on 16 vCPUs, summing to 27 min.", "Together these used 13 vCPU-hours.", "These runs were for 3 cuts of its faces together."]}}